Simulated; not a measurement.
{"formula": "Si2SeS3", "space_group": "Cm", "property": "point defect", "of": {"defect": "Se vacancy"}, "method": {"name": "HSE06 supercell at one k-point, with the atoms held where r²SCAN+rVV10 left them after a search in PBEsol, and corrected for its size", "program": "VASP 6.6.1, with our DFT code for the band gap and the permittivities, and pydefect 0.10.1 for the correction", "known_error": "Seven anion vacancies' levels were 0.5 eV from measured ones on average."}, "notes": ["Charges from +2 to −2 were calculated, in a supercell of 48 atoms whose images lie 11.2 Å apart. There, at one mean-value k-point, away from Γ, VASP relaxed twelve defect structures with PBEsol, and then, with r²SCAN+rVV10, the best at each charge that the defect held. A relaxation stops, often at its first step in the second functional, once it is predicted to gain under 4 meV more in the first or 8 meV in the second, and that gain is counted. One that runs out of steps may have up to 50 meV left. The size correction (after Kumagai and Oba) uses a static permittivity of 3.7 to 8.0 by axis.", "The remaining notes are on the crystal's structure and ground state.", "The gap in r²SCAN+rVV10 is typically 20 to 30% too narrow, by our tests."], "caution": "Some of these results are doubtful; see the notes after them.", "values": {"host_band_gap_eV": 3.49, "stable_charges": [0, -1], "transition_levels": [{"charges": "0/-1", "above_valence_band_eV": 3.34, "below_conduction_band_eV": 0.15}]}, "structure": {"cell": {"a": 11.173, "b": 5.597, "c": 5.618, "beta": 119.97}, "sites": [["Si", "4b", 0, 0.2472, 0], ["Se", "2a", 0.3722, 0, 0.6461], ["S", "2a", 0.1181, 0, 0.9115], ["S", "2a", 0.6164, 0, 0.3186], ["S", "2a", 0.8865, 0, 0.1012]], "relaxed_in": "r²SCAN+rVV10", "starting_structure": "a calculated one from the Open Quantum Materials Database"}, "ground_state": {"method": "r²SCAN+rVV10", "program": "our DFT code", "energy_above_hull_meV_per_atom": 13, "magnetic_order": "none"}, "notes_on_the_results": {"notes": ["VASP then ran HSE06 on three of the defect's structures and on the perfect cell, with the atoms held. Those are the states that were stable in r²SCAN or might become so, and the hybrid hasn't tested any other charge. The valence-band top is the perfect cell's highest level, moved by r²SCAN's step from its k-point to the true top, and the gap of 3.5 eV is HSE06's by our DFT code.", "As the Fermi level rises through the gap, the defect's charge goes from 0 to −1. (0/−1) lies 3.34 eV above the valence-band top and 0.15 eV below the conduction-band bottom. No positive state was found to be stable in the gap.", "Counting from the valence-band top, the study from r²SCAN+rVV10's energies, in the same gap, has (0/−1) at 3.20 eV.", "At a charge of 0, its 2 nearest Si (at first 2.27 Å away) move by under 0.05 Å on average. At a charge of −1, with one unpaired electron and 57% of the atoms' spin on two Si, its 2 nearest Si (at first 2.27 Å away) move about 0.2 Å inwards.", "HSE06 often makes so wide a gap too narrow, by a few tenths of an eV or, in the widest, by over 2 eV, so levels may lie further from one edge or both than is given, and one just inside the true gap may be missed."]}, "run_times": {"this_property": ["Our DFT code, r²SCAN single point, 2 runs (6 atoms): 8 s (4×4×4 k-mesh) and 14 s (245 k-points) on 4 vCPUs (AMD EPYC).", "Our DFT code, r²SCAN single point with band energies, 4 runs (6 atoms): from 8 s (4×4×4 k-mesh, bands at 10 k-points) to 18 s (4×4×4 k-mesh, bands at 132 k-points) on 4 vCPUs (AMD EPYC), summing to 46 s.", "Our DFT code, HSE06 single point with band energies (6 atoms, 4×4×4 k-mesh, bands at 2 k-points): 34 s on 16 vCPUs (AMD EPYC).", "Our DFT code, r²SCAN DFPT Γ-point phonons, permittivity and Born charges with their ground state (6 atoms, 4×4×4 k-mesh, further k-points of its own for the field's response): 16 s on 16 vCPUs (AMD EPYC).", "pydefect, finite-size charge corrections, 13 runs: 2 s each on 4 vCPUs (Intel Xeon), summing to 26 s.", "Its runs, timed or not, include those on the perfect crystal, and the semilocal search for the defect's structures."]}}